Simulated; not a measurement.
{"formula": "AuGeAs", "space_group": "C2", "property": "lattice thermal conductivity", "of": {"temperature_K": 300}, "method": {"name": "the phonons' Boltzmann equation with three-phonon, four-phonon and isotope scattering, and wave-like tunnelling between branches, on forces from r²SCAN", "program": "The DFT code, phono3py 4.13 and FourPhonon 1.3, with our own scripts for the force constants", "known_error": "In our test of r²SCAN near 300 K on 44 crystals that are bonded in three dimensions, it lay typically 13% above single crystals' measured values and 50% above polycrystals', and one in ten was off by a factor of 2."}, "notes": ["The conductivity is a mean over directions, for the perfect lattice as it is at 0 K, whether or not that survives to this temperature.", "The force constants were fitted to the forces in 244 randomly displaced supercells, with Born charges found by perturbation theory with r²SCAN.", "The strongest bonds set the cubic forces' share, which says little of a loosely held atom.", "The carriers' medians are weighted by the heat that each mode carries, and that of the free path needn't be the product of the other two. These medians follow whichever modes still carry the heat, so more scattering can raise them.", "The carriers' speed along a direction is only its part that way, and the figures that name no direction are of the mean.", "Branches are counted from the lowest at each wavevector.", "The phonons' mesh has 2,178 wavevectors, and a listed mode's share of the heat is that of all its equivalent wavevectors together. The modes nearest Γ also stand for the longer waves that the mesh misses, so their shares, and those of the lowest frequencies, depend on the mesh.", "The grains' walls are taken to scatter every phonon. The values by axis within one grain include tunnelling.", "The crystal is taken as perfectly ordered, and any mixing of its elements on one kind of site, as in a solid solution, would usually lower the conductivity, and greatly if their masses differ widely.", "Wavevectors q are in the reciprocal axes of the conventional cell.", "The values leave out spin–orbit coupling."], "caution": "The crystal's structure or ground state is in some doubt; see the notes after the results.", "values": {"conductivity_W_per_m_K": 20, "conductivity_by_axis_W_per_m_K": {"a": 15, "b": 24, "c": 25}, "principal_conductivities_W_per_m_K": [12, 24, 25], "isotopically_pure_conductivity_W_per_m_K": 20, "conductivity_in_100_nm_grains_W_per_m_K": 8.0, "conductivity_by_axis_within_one_100_nm_grain_W_per_m_K": {"a": 6.1, "b": 9.4, "c": 10}, "frequency_below_which_heat_is_carried_in_100_nm_grains_cm-1": {"50%": 56, "90%": 111}, "percent_of_heat_by_the_lowest_three_branches_in_100_nm_grains": 70, "lattice_thermal_diffusivity_mm2_per_s": 11, "isochoric_heat_capacity_MJ_per_m3_K": 1.79, "heat_carriers": {"median_free_path_nm": 180, "median_speed_km_per_s": 1.9, "median_lifetime_ps": 82, "percent_of_heat_capacity_that_carries_half_the_heat": 1.6}, "heat_carriers_along_the_best_direction": {"median_speed_km_per_s": 1.5, "median_lifetime_ps": 69, "percent_of_heat_capacity_that_carries_half_the_heat": 1.3}, "heat_carriers_along_the_worst_direction": {"median_speed_km_per_s": 1.2, "median_lifetime_ps": 120, "percent_of_heat_capacity_that_carries_half_the_heat": 0.51}, "frequency_below_which_heat_is_carried_cm-1": {"50%": 41, "90%": 81}, "percent_of_heat_by_frequency_cm-1": {"0 to 20": 15, "20 to 40": 32, "40 to 60": 30, "60 to 80": 13, "80 to 100": 4, "100 to 120": 3, "over 120": 3}, "percent_of_heat_by_branch": {"1": 33, "2": 29, "3": 23, "4": 5, "5": 2, "6": 1, "7 to 18": 6}, "modes_that_carry_the_most_heat": [{"branch": 3, "at": "q = (0, 1/11, 0)", "equivalent_wavevectors": 2, "frequency_cm-1": 23, "speed_km_per_s": 4.8, "lifetime_ps": 330, "percent_of_heat": 1.9}, {"branch": 3, "at": "q = (1/9, 1/11, 0)", "equivalent_wavevectors": 4, "frequency_cm-1": 27, "speed_km_per_s": 4.2, "lifetime_ps": 220, "percent_of_heat": 1.7}, {"branch": 3, "at": "q = (1/9, 0, 0)", "equivalent_wavevectors": 2, "frequency_cm-1": 16, "speed_km_per_s": 2.9, "lifetime_ps": 720, "percent_of_heat": 1.6}, {"branch": 1, "at": "q = (0, 0, 1/11)", "equivalent_wavevectors": 2, "frequency_cm-1": 12, "speed_km_per_s": 2.3, "lifetime_ps": 950, "percent_of_heat": 1.4}, {"branch": 2, "at": "q = (0, 1/11, 1/11)", "equivalent_wavevectors": 4, "frequency_cm-1": 19, "speed_km_per_s": 2.8, "lifetime_ps": 350, "percent_of_heat": 1.2}, {"branch": 2, "at": "q = (1/9, 1/11, −1/11)", "equivalent_wavevectors": 4, "frequency_cm-1": 20, "speed_km_per_s": 2.8, "lifetime_ps": 340, "percent_of_heat": 1.2}, {"branch": 1, "at": "q = (0, 1/11, 1/11)", "equivalent_wavevectors": 4, "frequency_cm-1": 13, "speed_km_per_s": 1.9, "lifetime_ps": 720, "percent_of_heat": 1.1}, {"branch": 1, "at": "q = (0, 1/11, 0)", "equivalent_wavevectors": 2, "frequency_cm-1": 7, "speed_km_per_s": 1.6, "lifetime_ps": 1500, "percent_of_heat": 1.0}], "heat_capacity_weighted_anharmonic_linewidth_percent_of_frequency": 0.47, "cubic_forces_at_classical_thermal_displacements_percent_of_harmonic": 15, "four_phonon_percent_of_heat_carrying_phonons_scattering": 8, "tunnelling_percent_of_conductivity": 0}, "structure": {"cell": {"a": 7.51, "b": 6.267, "c": 6.338, "beta": 118.85}, "sites": [["Au", "4c", 0.2486, 0, 0.2468], ["Ge", "4c", 0.1858, 0.3693, 0.0791], ["As", "4c", 0.1853, 0.1255, 0.5851]], "relaxed_in": "r²SCAN", "starting_structure": "a calculated one from the Materials Project"}, "ground_state": {"method": "r²SCAN", "program": "dft", "energy_above_hull_meV_per_atom": 36, "magnetic_order": "none"}, "notes_on_the_results": {"notes": ["The direction of the lowest principal value lies along the normal to b and c.", "The conductivity would be 9% higher without four-phonon scattering, and 1% lower in the relaxation-time approximation.", "Our own correction for the longest sound waves, which phono3py's mesh samples poorly, gives 9% of the conductivity.", "By the fitted force constants, the lowest optical mode at Γ is 67 cm⁻¹, with 96% of its kinetic energy on Au; and the lowest mode of the waves that double the cell, at the zone-boundary point q = (1, 0, 0), is 33 cm⁻¹, moving the atoms mostly along b, with 66% of its kinetic energy on Au, 17% on As and 17% on Ge. Under 40 cm⁻¹ the fit can be off by tens of cm⁻¹, and can hide a weak instability. A mode can be low because its atoms are heavy, so these shares needn't show which atom is held most loosely.", "A separate calculation of its harmonic spectrum, by frozen waves, found no imaginary mode at its own wavevectors.", "The remaining notes are on the crystal's structure and ground state.", "The crystal lies 36 meV per atom above another structure of this formula, one from our own calculations in space group Cc.", "In r²SCAN, a gap as narrow as this crystal's is often half the real one, or less."]}, "run_times": {"this_property": ["Drawing of randomly displaced supercells: 1 s on 4 vCPUs (Intel Xeon).", "r²SCAN single point, 242 runs: from 10 s (18 atoms, 48 k-points) to 50 s (30 atoms, 3×3×3 k-mesh) on 16 vCPUs (AMD EPYC), summing to 75 min.", "r²SCAN single point, 6 runs (18 atoms, 40 k-points): 33 to 37 s each on 4 vCPUs (AMD EPYC), summing to 3.5 min.", "r²SCAN DFPT permittivity and Born charges with their ground state (6 atoms, 300 k-points, 1,690-point k-mesh for the density and further k-points of its own for the field's response): 3.1 min on 16 vCPUs (AMD EPYC).", "phono3py and FourPhonon, phonon Boltzmann transport with three-phonon scattering and randomly sampled four-phonon processes, after a fit of force constants to given forces (6 atoms, 2,178 three-phonon q-points): 10 min on 16 vCPUs (AMD EPYC).", "Together these used 24 vCPU-hours."]}}